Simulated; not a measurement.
{"formula": "Cu3Cr(PO4)4", "space_group": "Pm", "property": "magnetic ground state among collinear orders", "method": {"name": "r²SCAN", "program": "dft", "known_error": "On insulators without a U in our tests, it told rightly whether a magnet has a net moment or is an antiferromagnet in 124 of 135, missed measured ordered moments by 0.4 μB on average, and gave an order to 9 of 22 that really have none. Its competing phases and elements may have used one too. Put on one zero, their energies agreed within 0.13 meV per atom in nine of ten, but about one magnetic run in fifty ended in another state."}, "notes": ["The moments are spins alone, and a site's is that within a sphere whose radius is about 0.4 of its atom's shortest bond.", "A label such as Cu2 counts that element's sites, in the structure's order."], "caution": "Some of these results are doubtful; see the notes after them.", "values": {"magnetic_order": "ferromagnetic", "kind_of_order_is_decided_in_this_method": false, "net_moment_μB_per_formula_unit": 3.0, "magnetisation_T": 0.12, "site_moments_μB": {"Cu2": 0.59, "Cu3": 0.04, "Cr": 1.87, "O1": 0.04, "O5": 0.03, "O12": -0.06}, "list_of_orders": [{"order": "spins opposed in none of the Cr–Cr pairs at 4.94 Å and all at 9.89 Å", "energy_meV_per_magnetic_atom": -11.2}, {"order": "parallel spins", "energy_meV_per_magnetic_atom": -10.8}, {"order": "spins opposed in all of the Cr–Cr pairs at 4.94 Å and all at 9.89 Å", "energy_meV_per_magnetic_atom": -10.3}, {"order": "spins opposed in all of the Cr–Cr pairs at 4.94 Å and none at 9.89 Å", "energy_meV_per_magnetic_atom": -10.0}, {"order": "parallel spins on Cr with Cu2 opposed (0.3 μB on only 1/3 of the Cu)", "energy_meV_per_magnetic_atom": 0}]}, "structure": {"cell": {"a": 4.911, "b": 5.9, "c": 9.861, "beta": 92.62}, "sites": [["Cu", "1a", 0, 0, 0], ["Cu", "1a", 0.2608, 0, 0.4917], ["Cu", "1b", 0.5086, 0.5, 0.8848], ["Cr", "1b", 0.852, 0.5, 0.4051], ["P", "1a", 0.4398, 0, 0.8038], ["P", "1a", 0.8268, 0, 0.2891], ["P", "1b", 0.3101, 0.5, 0.5838], ["P", "1b", 0.9683, 0.5, 0.0862], ["O", "1a", 0.1344, 0, 0.3129], ["O", "1a", 0.1339, 0, 0.8295], ["O", "1a", 0.4707, 0, 0.6509], ["O", "1a", 0.7575, 0, 0.1369], ["O", "1b", 0.0316, 0.5, 0.24], ["O", "1b", 0.2692, 0.5, 0.7357], ["O", "1b", 0.6079, 0.5, 0.5548], ["O", "1b", 0.6574, 0.5, 0.0601], ["O", "2c", 0.107, 0.2981, 0.0188], ["O", "2c", 0.1347, 0.309, 0.5105], ["O", "2c", 0.5952, 0.2, 0.8717], ["O", "2c", 0.6976, 0.2129, 0.358]], "relaxed_in": "r²SCAN", "starting_structure": "a calculated one from the Alexandria database"}, "ground_state": {"method": "r²SCAN", "program": "dft", "energy_above_hull_meV_per_atom": 92}, "notes_on_the_results": {"notes": ["By their coarse meshes of k-points, the list's energies can be several meV off.", "The magnetic order is undecided, since the lowest states are too close to rank with confidence. One of them has opposed spins and no net moment, and the values are for another.", "This is the lowest state found from 21 collinear starts. The list's distances and energies, per magnetic atom, are from rougher runs with fewer k-points, on the structure relaxed from parallel spins. With the two compared states relaxed and with the full k-points, the best other state lies 0.1 meV per magnetic atom higher. The list leaves out further states, from +0.9 up. The atoms that count as magnetic here are 1/3 of the Cu and all of the Cr.", "Without a U, the gap in r²SCAN of a compound with moments on an open d shell can be several times too narrow."]}}